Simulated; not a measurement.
{"formula": "HoICl2", "space_group": "C2/m", "property": "effective masses", "method": {"name": "r²SCAN+rVV10 without spin–orbit coupling or phonons, as the bare bands' conductivity masses, averaged over each edge's carriers at 300 K", "program": "Our DFT code and BoltzTraP2 26.3.1"}, "notes": ["The layers lie in the ab plane.", "A carrier's mass is the harmonic mean over directions.", "The distance to the next band is the least at one k-point, among the states within 0.1 eV of the edge.", "Spin–orbit coupling on its heavy atoms can change the masses markedly.", "Real 4f levels, which are left out, can lie within the gap, and then take the place of a band edge.", "Coordinates of k are in the reciprocal axes of the conventional cell.", "The remaining notes are on the crystal's structure and ground state.", "Ho is calculated as trivalent, with its 4f electrons held in the core, so their moment and levels are left out. Its PAW file is pslibrary's, regenerated with an added f projector that was set by agreement with VASP.", "The gap in r²SCAN+rVV10 is usually too narrow, but the 4f levels that are left out, above all Pr's and Tb's, can really lie inside a wide gap, and make the real one narrower still.", "With spin–orbit coupling a gap in r²SCAN+rVV10 is usually too narrow, so it needn't be nearer the real one than the gap without.", "The ground state's values with spin–orbit coupling are our DFT code's without it, plus the changes that VASP finds in r²SCAN, since our DFT code can't add it with our PAW files that hold 4f electrons in the core."], "caution": "Some of these results are doubtful; see the notes after them.", "structure": {"cell": {"a": 6.681, "b": 12.775, "c": 6.441, "beta": 101.29}, "sites": [["Ho", "4g", 0, 0.1687, 0], ["I", "4i", 0.2228, 0, 0.2777], ["Cl", "8j", 0.2223, 0.3112, 0.2333]], "relaxed_in": "r²SCAN+rVV10", "starting_structure": "a calculated one, made by putting other elements into a structure from the Materials Project or the Crystallography Open Database and relaxing it with the learned potential PET-OMat"}, "values": {"electron_mass_mₑ": 0.91, "electron_masses_by_direction_mₑ": {"along [101]": 0.68, "along b": 0.73, "at 3° from [10−1]": 2.2}, "electron_mass_within_layers_mₑ": 0.88, "electron_density_of_states_mass_mₑ": 0.98, "effective_density_of_conduction_states_at_300_K_per_cm3": 2.4e+19, "conduction_bottom_at": "zone-boundary point k = (0, 1, 0)", "distance_to_the_next_conduction_band_eV": 0.4, "hole_mass_mₑ": 6.6, "hole_masses_by_direction_mₑ": {"normal to the ab plane": 3.2, "along a": 12, "along b": 20}, "hole_mass_within_layers_mₑ": 15, "hole_density_of_states_mass_mₑ": 11, "effective_density_of_valence_states_at_300_K_per_cm3": 9.7e+20, "valence_top_at": "near k = (0.26, 1, −0.52)", "distance_to_the_next_valence_band_eV": 0.02}, "ground_state": {"method": "r²SCAN+rVV10", "program": "our DFT code", "energy_above_hull_meV_per_atom": 10, "magnetic_order_without_4f_moments": "none"}, "notes_on_the_results": {"notes": ["HSE06 puts the valence top at Γ, so the holes' masses may differ from these.", "The remaining notes are on the crystal's structure and ground state.", "The ground state's band edges weren't searched for again with spin–orbit coupling, so its gap with that may be too wide."], "on_the_method": {"known_error": "We have no test on bands as narrow as its holes', whose masses depend strongly on the functional, and whose real carriers often hop as small polarons."}}, "run_times": {"this_property": ["Our DFT code, r²SCAN+rVV10 single point with band energies, 5 runs (8 atoms, 36 k-points): from 8 s (bands at 64 k-points) to 21 s (bands at 320 k-points) on 16 vCPUs (Intel Xeon), summing to 70 s.", "Our DFT code, r²SCAN+rVV10 single point with band energies, 2 runs (8 atoms, 36 k-points): 11 s (bands at 1 k-point) and 15 s (bands at 35 k-points) on 4 vCPUs (Intel Xeon).", "BoltzTraP2, band interpolation and Boltzmann transport (8 atoms, 6 bands, 611 irreducible k-points): 52 s on 4 vCPUs (AMD EPYC).", "Together these used 24 vCPU-minutes."]}}